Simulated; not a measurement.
{"formula": "Na3CrF6", "space_group": "P2_1/c", "property": "Bader charges", "method": {"name": "r²SCAN+U (U = 1 eV on Cr), with Bader's analysis of the density", "program": "our DFT code", "known_error": "In our tests on over 100 crystals, our DFT code's and VASP's mean charges of an element differed by 0.01 e in the median, and by about 0.3 e at most, in perchlorates, where our DFT code's match a calculation with all the electrons."}, "notes": ["A Bader charge is not an oxidation state: in a salt it's usually smaller, and in an alloy it also counts how the atoms share the space.", "Our own script averages the atoms' charges, and gives any maximum of the density on a bond between two like atoms of a non-metal or metalloid to those atoms.", "The remaining notes are on the crystal's structure and ground state.", "In our tests on five chlorides and bromides, the gap in r²SCAN with a U was up to 1.5 eV too narrow. We have tested no fluoride, whose gap may be several eV too narrow.", "r²SCAN+U can choose the wrong magnetic order, or give one to a crystal that really has none."], "caution": "The crystal's structure or ground state is in some doubt; see the notes after the results.", "values": {"mean_charges_e": {"Na": 0.91, "Cr": 2.05, "F": -0.79}, "mean_basin_volumes_Å3": {"Na": 8.1, "Cr": 7.4, "F": 14.9}}, "structure": {"cell": {"a": 5.43, "b": 5.697, "c": 9.495, "beta": 124.27}, "sites": [["Na", "2a", 0, 0, 0], ["Na", "4e", 0.2246, 0.0621, 0.7445], ["Cr", "2d", 0.5, 0, 0.5], ["F", "4e", 0.16, 0.1783, 0.4466], ["F", "4e", 0.2591, 0.7216, 0.4272], ["F", "4e", 0.3934, 0.0562, 0.2731]], "relaxed_in": "r²SCAN+U (U = 1 eV on Cr)", "starting_structure": "a measured one from the Crystallography Open Database"}, "ground_state": {"method": "r²SCAN+U", "program": "our DFT code", "energy_above_hull_meV_per_atom": 0, "magnetic_order": "ferromagnetic", "kind_of_order_is_decided_in_this_method": false}, "notes_on_the_results": {"notes": ["The remaining notes are on the crystal's structure and ground state.", "The magnetic order is undecided, since the lowest states are too close to rank with confidence.", "The gap depends on the order: in r²SCAN+U and on the same k-points, another state, with opposed spins and no net moment, has a gap that is 0.07 eV wider."]}, "run_times": {"this_property": ["Our DFT code, r²SCAN+U single point with Bader charges (20 atoms, 200 k-points, spin-polarised): 35 s on 16 vCPUs (AMD EPYC)."]}}